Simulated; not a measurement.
{"formula": "PdRhIrS4", "space_group": "Imma", "property": "relaxed structure and formation energy", "method": {"name": "r²SCAN", "program": "dft", "known_error": "On compounds other than oxides and halides in our tests, it missed measured formation enthalpies by 0.06 eV per atom and volumes by 1.6% on average. Its competing phases and elements may have used any of our builds. Put on one zero, their energies agreed within 0.13 meV per atom in nine of ten, but about one magnetic run in fifty ended in another state."}, "notes": ["A learned potential took the relaxation's first steps, and DFT finished it. No distortion of lower symmetry was looked for, except any that an order of spins or orbitals brings, so the crystal may be unstable against one.", "The values with spin–orbit coupling rest on a further run, with no atom moved. All the others leave it out.", "The hull is built from a list of measured and predicted phases of these elements, in the same method. Most of those were relaxed by a learned potential and then loosely by DFT, which in a few left the potential's cell as it was.", "In our tests the cohesive energies of 22 transition metals missed by 0.4 eV per atom on average, and a compound carries its elements' errors in proportion.", "The states at the Fermi level are averaged over about 0.1 eV.", "A label such as S1 counts that element's sites, in the structure's order.", "Our list of phases has no other structure of this formula, so none was compared."], "values": {"formation_energy_eV_per_atom": -0.492, "energy_above_hull_meV_per_atom": 49, "cohesive_energy_eV_per_atom": 4.56, "band_gap_eV": 0.0, "states_at_fermi_level_per_eV_per_atom": 0.59, "unenhanced_sommerfeld_coefficient_mJ_per_K2_per_mol_of_atoms": 1.4, "density_g_per_cm3": 7.2, "volume_Å3_per_atom": 17.46, "magnetic_order": "none", "formation_energy_with_spin_orbit_eV_per_atom": -0.494, "band_gap_with_spin_orbit_eV": 0.0, "states_at_fermi_level_with_spin_orbit_per_eV_per_atom": 0.58, "dimensions_of_bonding": 3, "is_polar": false, "nearest_neighbours_Å": {"Pd–S": 2.35, "Ir–S": 2.36, "Rh–S": 2.37}, "neighbours": {"Pd": "4 S (2 at 2.35 and 2 at 2.36 Å) [PdS₄ tetrahedron, angles 108 to 114°]", "Rh": "6 S (4 at 2.37 and 2 at 2.38 Å) [RhS₆ octahedron, angles 84 to 96°]", "Ir": "6 S (2 at 2.36 and 4 at 2.37 Å) [IrS₆ octahedron, angles 83 to 97°]", "S1": "1 Pd at 2.35 Å, 1 Ir at 2.36 Å and 2 Rh at 2.37 Å", "S2": "1 Pd at 2.36 Å, 2 Ir at 2.37 Å and 1 Rh at 2.38 Å"}, "shortest_distances_of_other_pairs_Å": {"Rh–Ir": 3.49, "Rh–Rh": 3.53, "Ir–Ir": 3.55}, "lowest_mixture_of_other_formulas": [{"formula": "RhIrS3", "space_group": "R-3", "share_of_atoms": 0.714, "formation_energy_eV_per_atom": -0.572, "structure_is_from": "our own calculations"}, {"formula": "PdS", "space_group": "P4_2/m", "share_of_atoms": 0.286, "formation_energy_eV_per_atom": -0.467, "structure_is_from": "the Materials Project"}], "energy_above_that_mixture_meV_per_atom": 49}, "structure": {"cell": {"a": 7.059, "b": 7.098, "c": 9.757}, "sites": [["Pd", "4e", 0, 0.25, 0.627], ["Rh", "4c", 0.25, 0.25, 0.25], ["Ir", "4a", 0, 0, 0], ["S", "8h", 0, 0.0268, 0.2415], ["S", "8i", 0.2216, 0.25, 0.0071]], "relaxed_in": "r²SCAN", "before_relaxation": {"source": "a calculated one from the Alexandria database", "space_group": "Imma", "cell": {"a": 7.044, "b": 7.103, "c": 9.972}, "sites": [["Pd", "4e", 0, 0.25, 0.6276], ["Rh", "4c", 0.25, 0.25, 0.25], ["Ir", "4a", 0, 0, 0], ["S", "8h", 0, 0.0236, 0.2376], ["S", "8i", 0.2245, 0.25, 0.0107]]}}, "notes_on_the_results": {"notes": ["Through its 4 S, Pd shares corners with 6 Rh and 6 Ir. Through its 6 S, Rh shares edges with 2 Rh and 4 Ir, and corners with 6 Pd. Through its 6 S, Ir shares edges with 4 Rh and 2 Ir, and corners with 6 Pd.", "The formation energy is relative to fcc Pd (ferromagnetic in r²SCAN, unlike the real metal; the moments lower that metal by about 10 meV per Pd atom), fcc Rh, fcc Ir and orthorhombic S₈.", "No lower state came from starting with parallel or opposed spins."]}, "run_times": {"relaxation_and_ground_state": ["The learned potential PET-MAD, first guess at the structure, which DFT may not use (14 atoms): 13 s on 4 vCPUs (AMD EPYC).", "r²SCAN single point, 7 runs (14 atoms): from 10 s (5×5×5 k-mesh, light settings) to 29 s (5×5×5 k-mesh, spin-polarised, light settings) on 4 vCPUs (AMD EPYC), summing to 2.1 min.", "r²SCAN single point, 5 runs: from 11 s (14 atoms, 7×7×7 k-mesh) to 25 s (28 atoms, 64 k-points, spin-polarised, light settings) on 16 vCPUs, summing to 91 s.", "r²SCAN relaxation (14 atoms, 192 k-points, 8 steps): 17 s on 16 vCPUs (AMD EPYC).", "r²SCAN single point with band energies (14 atoms, 192 k-points, bands at 176 k-points): 13 s on 16 vCPUs (AMD EPYC).", "r²SCAN single point with density of states (14 atoms, 75 k-points, 600-point k-mesh for the density of states): 11 s on 16 vCPUs (AMD EPYC).", "r²SCAN+SOC single point with density of states (14 atoms, 75 k-points, 600-point k-mesh for the density of states): 31 s on 16 vCPUs (AMD EPYC).", "Together these used 53 vCPU-minutes."]}}